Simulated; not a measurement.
{"formula": "FeCr2O4", "space_group": "Cmcm", "property": "band gap and magnetic moments under pressure", "method": {"name": "r²SCAN+U (U = 2.5 eV on Fe and 1 eV on Cr), from cells of slightly less and more volume with the shape and atoms relaxed, at 0 K", "program": "dft", "known_error": "In our tests of r²SCAN on nine mostly stiff crystals without moments, the gap's dE/d ln V was on average 1.0 eV from the measured one and its dE/dP 7 meV per GPa, though a soft crystal's error per GPa can be many times that, and those tests say nothing of a magnet's slopes."}, "notes": ["The remaining notes are on the crystal's structure and ground state.", "A real form can lie above another if it is made at high pressure or temperature. DFT can also misrank two forms, as r²SCAN puts rutile above anatase, and hcp Co above bcc.", "In our tests on oxides, the gap in r²SCAN with a U missed measured ones by 0.5 eV on average, and was about as often too wide as too narrow.", "r²SCAN+U can choose the wrong magnetic order, or give one to a crystal that really has none."], "caution": "Some of these results are doubtful; see the notes after them.", "structure": {"cell": {"a": 2.906, "b": 9.5, "c": 9.72}, "sites": [["Fe", "4c", 0, 0.1163, 0.25], ["Cr", "8f", 0, 0.3684, 0.0714], ["O", "4a", 0, 0, 0], ["O", "4c", 0, 0.4619, 0.25], ["O", "8f", 0, 0.2682, 0.6113]], "relaxed_in": "r²SCAN+U (U = 2.5 eV on Fe and 1 eV on Cr)", "starting_structure": "a calculated one from the Materials Project"}, "values": {"gap_slope_with_pressure_meV_per_GPa": 1.6, "gap_slope_with_log_volume_eV": -0.33, "least_direct_gap_slope_with_log_volume_eV": -0.48, "log_moment_slope_with_log_volume": 0.12, "hydrostatic_bulk_modulus_GPa": 210}, "measured": ["Measured on Cr2FeO4 (Fd-3m): bulk modulus 203.7 GPa (298 K, adiabatic).", "Measured on FeCr2O4 (normal spinel, Fd-3m): bulk modulus 184.8 GPa (literature compression study)."], "ground_state": {"method": "r²SCAN+U", "program": "dft", "energy_above_hull_meV_per_atom": 117, "band_gap_eV": 1.65, "magnetic_order": "antiferromagnetic"}, "notes_on_the_results": {"notes": ["With 2% less and more volume (steps of 0.02 in ln V), and the shape and atoms relaxed, in the same magnetic order, the pressure changes by +4.39 and −4.00 GPa, which is a bulk modulus of 210 GPa. Each 1% of volume changes a by 0.29%, b by 0.32% and c by 0.38%.", "The r²SCAN+U gap changes by +7 meV when squeezed and by −6 meV when stretched, so dE/d ln V is −0.33 eV and dE/dP is 1.6 meV per GPa.", "The least direct gap changes by +8 meV when squeezed and by −11 meV when stretched, so its dE/d ln V is −0.48 eV and its dE/dP is 2.3 meV per GPa.", "The integral of the spin density's size, which is 1.41 μB per atom, changes by −0.24% when squeezed and by +0.25% when stretched, so d ln m/d ln V is 0.12.", "A slope of under 1 eV in the volume is within the method's error, so even its sign is unsure.", "The remaining notes are on the crystal's structure and ground state.", "The crystal lies 117 meV per atom above another structure of this formula, in space group I4_1/amd."]}, "run_times": {"this_property": ["r²SCAN+U relaxation in a fixed cell, 6 runs (28 atoms, 144 k-points, spin-polarised): from 23 s (1 step) to 59 s (5 steps) on 16 vCPUs (AMD EPYC), summing to 4.2 min.", "r²SCAN+U single point with band energies, 3 runs (28 atoms, 144 k-points, bands at 76 k-points, spin-polarised): 32 to 38 s each on 16 vCPUs (AMD EPYC), summing to 1.7 min.", "Together these used 95 vCPU-minutes."]}}